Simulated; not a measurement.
{"material": "amorphous SiO₂/largely crystalline HfO₂ with an oxide layer of 50% P and 50% W", "family": "dipole layers between amorphous silica and largely crystalline hafnia", "design": {"dopant": "W", "codopant": "P", "share": 50}, "added_cations_1e14_per_cm2": {"P": 3.63, "W": 3.63}, "method": "Learned potentials made this structure. NEP89 quenched the two films, and PET-MAD relaxed them, and then, with every mass set to 25 u, melted the middle of the stack at 5000 K, held it at 3200 K for 4.5 ps, cooled it to 1400 K in 9 ps and then to 100 K, and relaxed it. r²SCAN at 500 eV (PAW, Γ point, dipole correction) then relaxed it for up to 12 steps, towards 0.12 eV/Å. Atoms tagged 0 stayed where the potentials put them, and those tagged 2 moved as one body. The undoped stacks' and crystalline oxides' values were calculated beforehand in the DFT code, with the same PAW files. A threshold shift is the vacuum step of a blank, which is the same stack with a layer of HfO₂, less this stack's. In trials with P alone, no chain of bonds joined the silica to the hafnia in 3 of 16 cells. The shift of such a cell is that of two separate faces with the oxide between them, and not of a bonded gate stack.", "check_against_measurements": "This method missed its check: for six elements, differences between mean shifts were 0.32 V off, where 0.25 was allowed and predicting no change gives 0.44. That supports a large change's direction, and not its size. The other quantities are unchecked. No measured shift was compared for P. No measured shift was compared for W.", "limits": "There is no silicon channel, gate metal or fixed charge, and the layer was put at the interface by hand. The potentials have no explicit long-range electrostatics. PET-MAD's energies favour large dipoles more than r²SCAN's do, so it probably exaggerates differences between layers. The slab's free faces can set its gap. The melt's height is fixed by an assumed volume for each oxide, which the added thickness mostly repeats.", "note": "This is one small glass. Its step scatters from glass to glass by 0.6 to 1.2 V, depending on the layer, so only the mean of many is a prediction. A state's shares are as the DFT code divides it among the atoms, and another division would give other shares.", "zero_of_the_shifts": "The blank only adds HfO₂ to HfO₂, which should shift nothing, yet its vacuum step lies 0.26 ± 0.05 V from that of the stack with no layer, for an unknown cause. So the zero of these shifts is unsure by about that much, and those from the blank were mostly more negative than the measured ones.", "threshold_shift_of_all_cells_V": {"mean": -0.335, "standard_error": 0.097, "cells": 124, "mean_from_the_stack_with_no_layer": -0.058}, "r2SCAN": {"vacuum_step_hafnia_less_silica_eV": -0.793, "slab_gap_eV": 2.49, "highest_filled_state_shares": {"O": 0.93, "Si": 0.0, "Hf": 0.01, "W": 0.0, "P": 0.06}, "lowest_empty_state_shares": {"O": 0.41, "Si": 0.01, "Hf": 0.0, "W": 0.56, "P": 0.02}, "threshold_shift_V": 0.019, "largest_force_left_eV_per_angstrom": 0.461, "dopants": {"P": {"effective_coordination_number": 3.66, "oxygen_bond_angstrom": 1.531, "share_of_its_oxygens_on_Si": 0.0, "share_of_its_oxygens_on_Hf": 0.23}, "W": {"effective_coordination_number": 4.91, "oxygen_bond_angstrom": 1.86, "share_of_its_oxygens_on_Si": 0.1, "share_of_its_oxygens_on_Hf": 0.55}}, "Si_O_Si_bridges": 46, "oxygens_on_one_Si": 3, "O_O_bonds": 0}, "structure_from_the_learned_potentials": {"cell_angstrom": [10.5, 10.5, 31.0], "elements": "O O O O O O Si O O O O Si O Si O O O O O O Si Si O O O Si O O Si Si O O Si O O O Si Si O O O Si O Si O Si O O O O O Si Si Si O O Si Si O Si O Si O Si O O O Si O O O Si O O O Hf O O O Hf Hf Hf O O O Hf Hf O O O O O O O O O O O Hf O O Hf O Hf O Hf O O Hf Hf O O Hf O O Hf Hf Hf O O O O O Hf Hf Hf O O O O O O Hf O O O Hf Hf O O Hf Hf O O O O O W O O O O O W O O O O O P O W O O P O O W O O P O O P", "tags": "100011010110110101000100011010111101001101001011100110001101101100100010121122221211212212122221111112212112212121122112222121111212211211122212111111111111111111111111111111", "positions_angstrom": [[0.133, 5.831, 12.749], [0.661, 9.747, 8.358], [6.392, 0.08, 6.093], [7.056, 6.276, 7.983], [9.178, 1.098, 11.931], [6.566, 4.434, 9.827], [3.548, 4.322, 8.605], [2.009, 9.66, 14.834], [1.014, 5.761, 5.735], [1.131, 0.591, 12.828], [5.929, 8.093, 12.817], [2.032, 4.522, 6.034], [3.903, 6.877, 11.87], [6.504, 9.404, 10.123], [0.21, 8.219, 6.24], [8.633, 2.099, 9.633], [8.786, 9.761, 7.083], [3.649, 5.354, 9.809], [6.623, 9.384, 8.508], [3.448, 2.837, 9.252], [7.683, 5.137, 8.914], [4.497, 8.371, 12.005], [4.848, 4.446, 7.636], [6.923, 8.059, 6.158], [3.56, 4.6, 5.382], [10.296, 6.173, 9.716], [4.963, 4.368, 11.896], [0.083, 6.417, 8.147], [2.084, 9.409, 9.049], [8.781, 2.547, 8.108], [7.37, 8.149, 10.69], [2.456, 4.689, 12.112], [1.813, 9.636, 13.232], [3.291, 9.317, 12.612], [0.452, 0.403, 5.98], [0.317, 3.146, 12.345], [10.4, 6.648, 6.536], [6.131, 1.59, 6.661], [0.613, 4.91, 10.336], [8.717, 7.663, 12.822], [1.228, 3.154, 5.585], [0.867, 4.622, 11.934], [7.602, 1.926, 7.22], [0.953, 1.858, 6.546], [10.438, 7.46, 10.7], [5.069, 4.354, 6.029], [8.74, 5.792, 9.916], [4.986, 9.14, 10.648], [7.232, 2.912, 11.765], [2.431, 1.623, 7.156], [10.278, 2.245, 7.6], [10.401, 1.668, 12.828], [7.949, 1.628, 11.014], [3.51, 1.493, 8.348], [5.62, 2.829, 5.709], [5.017, 1.381, 7.814], [7.26, 7.384, 12.142], [6.513, 4.364, 11.454], [8.871, 6.285, 6.05], [3.742, 5.342, 11.424], [2.461, 8.035, 9.556], [7.275, 6.494, 6.391], [7.108, 5.749, 12.081], [10.242, 7.362, 12.321], [2.263, 4.556, 7.646], [8.531, 4.134, 7.976], [6.977, 0.366, 10.707], [10.399, 9.663, 6.913], [6.222, 5.468, 5.636], [3.064, 0.186, 9.157], [0.738, 8.474, 12.929], [7.186, 9.444, 6.972], [0.15, 6.222, 18.134], [4.099, 10.268, 25.605], [4.107, 6.745, 21.879], [9.446, 8.012, 21.476], [9.335, 2.622, 23.604], [7.595, 7.828, 25.56], [7.601, 10.271, 25.608], [5.846, 3.869, 25.188], [5.895, 2.864, 21.5], [7.598, 1.211, 24.083], [0.664, 3.969, 21.337], [5.912, 1.533, 20.024], [4.096, 2.576, 25.555], [0.601, 0.158, 20.344], [4.101, 6.456, 24.082], [9.348, 0.092, 23.794], [4.459, 5.856, 18.077], [4.095, 5.019, 25.613], [5.718, 9.533, 19.922], [2.341, 2.615, 23.603], [0.601, 5.015, 25.618], [9.343, 7.869, 23.602], [5.85, 0.093, 23.791], [0.503, 6.736, 21.865], [7.634, 4.088, 21.891], [8.018, 10.455, 15.766], [2.439, 2.968, 21.511], [7.79, 10.267, 18.21], [0.55, 1.509, 22.0], [5.85, 9.121, 25.18], [5.844, 2.619, 23.6], [4.167, 5.533, 20.142], [7.596, 5.02, 25.617], [9.4, 2.808, 21.473], [6.324, 1.843, 16.345], [0.591, 2.573, 25.558], [9.345, 3.87, 25.192], [5.793, 8.207, 21.489], [5.85, 5.34, 23.798], [4.081, 1.501, 21.865], [7.598, 6.459, 24.088], [2.765, 4.052, 19.676], [0.56, 9.274, 21.848], [2.352, 9.118, 25.181], [0.602, 6.453, 24.085], [7.467, 0.259, 20.154], [4.224, 4.07, 21.661], [2.357, 7.865, 23.596], [7.59, 2.577, 25.561], [4.105, 7.826, 25.553], [9.349, 5.343, 23.806], [2.308, 8.041, 21.456], [4.098, 1.207, 24.08], [0.885, 5.02, 19.524], [2.363, 6.537, 20.004], [7.724, 6.615, 22.005], [8.001, 8.204, 16.912], [0.606, 7.824, 25.552], [9.106, 4.437, 19.96], [2.349, 5.337, 23.795], [9.349, 9.122, 25.186], [2.36, 9.548, 20.044], [9.318, 1.307, 20.093], [0.599, 10.264, 25.611], [9.572, 7.825, 18.107], [4.097, 0.206, 20.214], [3.124, 3.481, 16.985], [2.346, 0.089, 23.792], [0.597, 1.205, 24.085], [2.347, 3.869, 25.188], [3.781, 1.32, 18.444], [5.85, 7.868, 23.596], [6.198, 4.304, 19.894], [5.8, 9.576, 16.691], [3.826, 5.398, 15.671], [2.181, 2.098, 18.042], [2.07, 1.631, 20.058], [4.073, 9.24, 21.784], [1.011, 0.505, 18.204], [4.583, 3.149, 14.947], [9.015, 2.313, 16.941], [8.265, 1.758, 15.555], [0.24, 8.887, 16.832], [9.642, 1.789, 14.314], [0.826, 3.327, 18.348], [5.897, 6.762, 16.084], [2.06, 1.326, 16.319], [3.22, 3.938, 15.529], [7.186, 3.301, 14.758], [7.578, 5.42, 20.506], [7.689, 9.222, 21.502], [7.592, 1.539, 21.948], [7.228, 9.546, 16.953], [5.859, 4.306, 16.735], [9.895, 9.051, 19.66], [1.704, 9.934, 16.639], [6.021, 6.663, 20.175], [2.097, 3.798, 14.631], [5.947, 3.165, 15.7], [2.999, 9.148, 17.382], [8.6, 6.88, 19.761], [5.035, 5.778, 16.693]]}, "structure_after_r2SCAN": {"cell_angstrom": [10.5, 10.5, 31.0], "elements": "O O O O O O Si O O O O Si O Si O O O O O O Si Si O O O Si O O Si Si O O Si O O O Si Si O O O Si O Si O Si O O O O O Si Si Si O O Si Si O Si O Si O Si O O O Si O O O Si O O O Hf O O O Hf Hf Hf O O O Hf Hf O O O O O O O O O O O Hf O O Hf O Hf O Hf O O Hf Hf O O Hf O O Hf Hf Hf O O O O O Hf Hf Hf O O O O O O Hf O O O Hf Hf O O Hf Hf O O O O O W O O O O O W O O O O O P O W O O P O O W O O P O O P", "tags": "100011010110110101000100011010111101001101001011100110001101101100100010121122221211212212122221111112212112212121122112222121111212211211122212111111111111111111111111111111", "positions_angstrom": [[0.192, 5.713, 12.736], [0.661, 9.747, 8.358], [6.392, 0.08, 6.093], [7.056, 6.276, 7.983], [9.248, 1.077, 11.948], [6.587, 4.418, 9.831], [3.548, 4.322, 8.605], [2.071, 9.896, 14.789], [1.014, 5.761, 5.735], [1.282, 0.399, 12.496], [6.051, 8.032, 12.829], [2.032, 4.522, 6.034], [4.011, 6.812, 11.877], [6.569, 9.371, 10.131], [0.21, 8.219, 6.24], [8.665, 2.079, 9.633], [8.786, 9.761, 7.083], [3.676, 5.336, 9.821], [6.623, 9.384, 8.508], [3.448, 2.837, 9.252], [7.683, 5.137, 8.914], [4.617, 8.293, 12.032], [4.848, 4.446, 7.636], [6.923, 8.059, 6.158], [3.56, 4.6, 5.382], [10.326, 6.134, 9.714], [5.022, 4.306, 11.895], [0.083, 6.417, 8.147], [2.1, 9.402, 9.019], [8.781, 2.547, 8.108], [7.458, 8.121, 10.684], [2.507, 4.646, 12.106], [1.934, 9.558, 13.21], [3.431, 9.203, 12.69], [0.452, 0.403, 5.98], [0.479, 3.026, 12.281], [10.4, 6.648, 6.536], [6.131, 1.59, 6.661], [0.63, 4.836, 10.295], [8.83, 7.597, 12.814], [1.228, 3.154, 5.585], [0.932, 4.535, 11.88], [7.602, 1.926, 7.22], [0.953, 1.858, 6.546], [10.551, 7.384, 10.733], [5.069, 4.354, 6.029], [8.761, 5.788, 9.908], [5.065, 9.084, 10.674], [7.299, 2.882, 11.768], [2.431, 1.623, 7.156], [10.278, 2.245, 7.6], [10.61, 1.515, 12.702], [8.015, 1.597, 11.028], [3.51, 1.493, 8.348], [5.62, 2.829, 5.709], [5.017, 1.381, 7.814], [7.373, 7.336, 12.132], [6.568, 4.322, 11.457], [8.871, 6.285, 6.05], [3.808, 5.286, 11.434], [2.512, 8.009, 9.431], [7.275, 6.494, 6.391], [7.18, 5.703, 12.081], [10.361, 7.272, 12.356], [2.263, 4.556, 7.646], [8.531, 4.134, 7.976], [7.054, 0.325, 10.725], [10.399, 9.663, 6.913], [6.222, 5.468, 5.636], [3.064, 0.186, 9.157], [0.893, 8.328, 13.025], [7.186, 9.444, 6.972], [1.31, 6.176, 18.496], [5.293, 10.201, 25.93], [5.301, 6.678, 22.205], [10.65, 7.922, 21.804], [10.53, 2.554, 23.929], [8.789, 7.761, 25.885], [8.795, 10.204, 25.933], [7.04, 3.802, 25.513], [7.055, 2.779, 21.823], [8.792, 1.144, 24.408], [1.84, 3.886, 21.644], [7.08, 1.45, 20.332], [5.291, 2.508, 25.88], [1.8, 0.052, 20.624], [5.296, 6.388, 24.407], [10.542, 0.024, 24.119], [5.589, 5.768, 18.377], [5.29, 4.951, 25.938], [6.929, 9.453, 20.277], [3.536, 2.548, 23.928], [1.796, 4.948, 25.943], [10.537, 7.802, 23.927], [7.044, 0.025, 24.116], [1.69, 6.646, 22.184], [8.807, 4.017, 22.249], [8.888, 10.265, 16.137], [3.618, 2.872, 21.809], [9.036, 10.105, 18.591], [1.753, 1.43, 22.307], [7.045, 9.053, 25.505], [7.038, 2.552, 23.925], [5.347, 5.456, 20.474], [8.79, 4.953, 25.942], [10.604, 2.712, 21.795], [7.473, 1.96, 16.78], [1.786, 2.506, 25.883], [10.539, 3.803, 25.517], [6.99, 8.116, 21.818], [7.044, 5.272, 24.123], [5.258, 1.421, 22.164], [8.792, 6.391, 24.413], [3.947, 4.004, 20.04], [1.769, 9.204, 22.16], [3.546, 9.05, 25.506], [1.796, 6.385, 24.41], [8.649, 0.18, 20.517], [5.412, 3.993, 22.0], [3.552, 7.797, 23.921], [8.785, 2.51, 25.886], [5.299, 7.759, 25.878], [10.544, 5.276, 24.13], [3.507, 7.977, 21.771], [5.292, 1.139, 24.405], [2.082, 4.959, 19.859], [3.554, 6.474, 20.336], [8.899, 6.534, 22.336], [8.969, 8.014, 17.334], [1.801, 7.756, 25.877], [10.259, 4.324, 20.275], [3.544, 5.27, 24.12], [10.543, 9.055, 25.51], [3.565, 9.448, 20.314], [10.512, 1.21, 20.417], [1.794, 10.197, 25.936], [10.657, 7.728, 18.456], [5.29, 0.12, 20.502], [4.28, 3.32, 17.233], [3.54, 0.022, 24.117], [1.791, 1.138, 24.41], [3.542, 3.802, 25.513], [4.888, 1.148, 18.651], [7.045, 7.801, 23.921], [7.379, 4.203, 20.225], [6.828, 9.526, 17.396], [4.853, 5.323, 15.992], [3.301, 1.939, 18.275], [3.254, 1.538, 20.331], [5.26, 9.172, 22.083], [2.165, 0.359, 18.444], [5.758, 3.13, 15.23], [10.293, 2.032, 17.012], [9.216, 1.534, 15.836], [1.125, 8.888, 17.132], [10.235, 1.47, 14.31], [2.048, 3.233, 18.674], [6.72, 6.932, 16.322], [3.008, 1.308, 16.5], [4.35, 3.836, 15.794], [8.299, 3.184, 14.983], [8.758, 5.309, 20.85], [8.897, 9.135, 21.835], [8.774, 1.465, 22.261], [8.269, 9.386, 17.443], [7.077, 4.469, 16.866], [11.117, 8.919, 19.99], [2.474, 9.971, 16.61], [7.206, 6.573, 20.502], [3.286, 3.683, 14.83], [7.118, 3.223, 15.976], [3.874, 9.069, 16.84], [9.758, 6.784, 20.116], [6.054, 5.824, 16.952]]}, "run_times": ["melt and quench of 2 cells with the learned potential PET-MAD, 64 runs (174 atoms): 2,220 to 6,675 s each on 4 vCPUs (AMD EPYC, Intel Xeon).", "r²SCAN relaxation, 128 runs (174 atoms): 137 to 687 s each on 16 vCPUs (AMD EPYC, Intel Xeon).", "HSE06 single point, 4 runs (174 atoms): 412 to 804 s each on 16 vCPUs (AMD EPYC, Intel Xeon)."]}